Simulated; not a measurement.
{"formula": "Ba3Rh(CN)3", "space_group": "P6_3/m", "property": "lattice thermal conductivity", "of": {"temperature_K": 300}, "method": {"name": "the phonons' Boltzmann equation with three-phonon, four-phonon and isotope scattering, and wave-like tunnelling between branches, on forces from r²SCAN", "program": "The DFT code, and phono3py 4.13, with our own scripts for the force constants, the four-phonon rates and the isotopes' scattering", "known_error": "In our test of r²SCAN near 300 K on 44 crystals that are bonded in three dimensions, it lay typically 13% above single crystals' measured values and 50% above polycrystals', and one in ten was off by a factor of 2. Our first tests had four-phonon rates from the quartic constants alone. With this record's method, on r²SCAN's or r²SCAN+rVV10's forces from the DFT code, 68 crystals' conductivities near 300 K lay a median of 12% above their measured values, and missed them by a factor of 1.3 on average. Most of those have no molecular ion."}, "notes": ["The crystal is taken as perfectly ordered, and any mixing of its elements on one kind of site, as in a solid solution, would usually lower the conductivity, and greatly if their masses differ widely.", "The conductivity is a mean over directions, for the perfect lattice as it is at 0 K, whether or not that survives to this temperature.", "The force constants were fitted to the forces in 70 randomly displaced supercells, with Born charges found by perturbation theory with r²SCAN.", "The strongest bonds set the cubic forces' share, which says little of a loosely held atom.", "The carriers' medians are weighted by the heat that each mode carries, and that of the free path needn't be the product of the other two. These medians follow whichever modes still carry the heat, so more scattering can raise them.", "Branches are counted from the lowest at each wavevector.", "The phonons' mesh has 441 wavevectors, and a listed mode's share of the heat is that of all its equivalent wavevectors together. The modes nearest Γ also stand for the longer waves that the mesh misses, so their shares, and those of the lowest frequencies, depend on the mesh. The four-phonon rates are sampled at random, so the lifetime and share of a mode that is scattered mostly that way can be far off.", "Tunnelling between branches is in the conductivity, and is left out of the shares of the heat and of the medians.", "The grains' walls are taken to scatter every phonon. The values by axis within one grain have the bulk crystal's tunnelling.", "Wavevectors q are in the reciprocal axes of the conventional cell."], "caution": "Some of these results are doubtful; see the notes after them.", "structure": {"cell": {"a": 9.269, "c": 5.818}, "sites": [["Ba", "6h", 0.3755, 0.0688, 0.25], ["Rh", "2c", "1/3", "2/3", 0.25], ["C", "6h", 0.1458, 0.698, 0.25], ["N", "6h", 0.0286, 0.7244, 0.25]], "relaxed_in": "r²SCAN", "starting_structure": "a calculated one from the Materials Project"}, "values": {"conductivity_W_per_m_K": 2.2, "conductivity_by_axis_W_per_m_K": {"a": 1.7, "b": 1.7, "c": 3.3}, "isotopically_pure_conductivity_W_per_m_K": 2.3, "conductivity_in_100_nm_grains_W_per_m_K": 1.6, "conductivity_by_axis_within_one_100_nm_grain_W_per_m_K": {"a": 1.1, "b": 1.1, "c": 2.5}, "frequency_below_which_heat_is_carried_in_100_nm_grains_cm-1": {"50%": 51, "90%": 99}, "percent_of_heat_by_the_lowest_three_branches_in_100_nm_grains": 48, "lattice_thermal_diffusivity_mm2_per_s": 1.5, "isochoric_heat_capacity_MJ_per_m3_K": 1.48, "heat_carriers": {"median_free_path_nm": 25, "median_speed_km_per_s": 1.8, "median_lifetime_ps": 12, "percent_of_heat_capacity_that_carries_half_the_heat": 1.0}, "frequency_below_which_heat_is_carried_cm-1": {"50%": 36, "90%": 91}, "percent_of_heat_by_frequency_cm-1": {"0 to 20": 20, "20 to 40": 34, "40 to 60": 13, "60 to 80": 12, "80 to 100": 15, "100 to 120": 2, "over 120": 5}, "percent_of_heat_by_branch": {"1": 29, "2": 19, "3": 14, "4": 3, "5": 1, "6": 2, "7 to 60": 33}, "modes_that_carry_the_most_heat": [{"branch": 1, "at": "q = (1/7, 0, 0)", "equivalent_wavevectors": 6, "frequency_cm-1": 11, "speed_km_per_s": 1.8, "lifetime_ps": 250, "percent_of_heat": 8.7}, {"branch": 3, "at": "q = (1/7, 0, 1/9)", "equivalent_wavevectors": 12, "frequency_cm-1": 35, "speed_km_per_s": 3.9, "lifetime_ps": 20, "percent_of_heat": 6.1}, {"branch": 3, "at": "q = (1/7, 0, 0)", "equivalent_wavevectors": 6, "frequency_cm-1": 26, "speed_km_per_s": 4.0, "lifetime_ps": 19, "percent_of_heat": 3.2}, {"branch": 1, "at": "q = (1/7, 1/7, 0)", "equivalent_wavevectors": 6, "frequency_cm-1": 19, "speed_km_per_s": 1.8, "lifetime_ps": 100, "percent_of_heat": 2.9}, {"branch": 2, "at": "q = (1/7, 0, 1/9)", "equivalent_wavevectors": 12, "frequency_cm-1": 25, "speed_km_per_s": 2.8, "lifetime_ps": 18, "percent_of_heat": 2.8}, {"branch": 1, "at": "q = (0, 0, 1/9)", "equivalent_wavevectors": 2, "frequency_cm-1": 12, "speed_km_per_s": 1.8, "lifetime_ps": 180, "percent_of_heat": 2.6}, {"branch": 2, "at": "q = (0, 0, 1/9)", "equivalent_wavevectors": 2, "frequency_cm-1": 12, "speed_km_per_s": 1.8, "lifetime_ps": 180, "percent_of_heat": 2.6}, {"branch": 3, "at": "q = (0, 0, 1/9)", "equivalent_wavevectors": 2, "frequency_cm-1": 31, "speed_km_per_s": 4.6, "lifetime_ps": 23, "percent_of_heat": 2.1}], "heat_capacity_weighted_anharmonic_linewidth_percent_of_frequency": 2.1, "cubic_forces_at_classical_thermal_displacements_percent_of_harmonic": 19, "four_phonon_percent_of_heat_carrying_phonons_scattering": 17, "tunnelling_percent_of_conductivity": 7}, "ground_state": {"method": "r²SCAN", "program": "dft", "energy_above_hull_meV_per_atom": 0, "magnetic_order": "none"}, "notes_on_the_results": {"notes": ["The isotopes' scattering is by Tamura's formula, with each atom's density of modes from our own sum over 16,666 wavevectors, in place of phono3py's widths.", "The four-phonon rates are our own sum of the golden rule. Beside the quartic constants, their amplitude has the cubic ones in second order, which cancel much of the quartic term where stiff bonds swing.", "Resonances, which the three-phonon rates already count, are subtracted from the four-phonon ones, and a rate that then falls below zero is set to zero.", "The conductivity would be 20% higher without four-phonon scattering, and unchanged in the relaxation-time approximation.", "Our own correction for the longest sound waves, which phono3py's mesh samples poorly, gives 12% of the conductivity.", "Tunnelling isn't calculated again for the mean values without four-phonon scattering, with one isotope of each element and in grains, but is held at 0.15 W/(m K).", "By the fitted force constants, the lowest optical mode at Γ is 52 cm⁻¹, moving the atoms mostly perpendicular to c, with 95% of its kinetic energy on Ba; and the lowest mode of the waves that double the cell, at M, is 30 cm⁻¹, moving the atoms mostly perpendicular to c, with 80% of its kinetic energy on Ba and 13% on Rh. Under 40 cm⁻¹ the fit can be off by tens of cm⁻¹, and can hide a weak instability.", "A separate calculation of its harmonic spectrum, by frozen waves, found no imaginary mode at its own wavevectors.", "The remaining notes are on the crystal's structure and ground state.", "At its size, the gap in r²SCAN is typically 20 to 40% too narrow, by our tests, and can be under half the real one."]}, "run_times": {"this_property": ["Drawing of randomly displaced supercells: 2 s on 4 vCPUs (Intel Xeon).", "r²SCAN single point, 74 runs: from 10 s (80 atoms, 3 k-points) to 50 s (100 atoms, 2×2×2 k-mesh) on 16 vCPUs (AMD EPYC), summing to 28 min.", "r²SCAN DFPT permittivity and Born charges with their ground state (20 atoms, 96 k-points, further k-points of its own for the field's response): 33 s on 16 vCPUs (AMD EPYC).", "phono3py and our own script, phonon Boltzmann transport with three-phonon scattering and randomly sampled four-phonon processes, after a fit of force constants to given forces (20 atoms, 441 three-phonon q-points): 20 min on 16 vCPUs (AMD EPYC).", "Together these used 13 vCPU-hours."]}}